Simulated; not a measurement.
{"formula": "In15SnO24", "space_group": "C2", "property": "plasma frequency and Fermi velocity", "method": {"name": "r²SCAN", "program": "The DFT code and BoltzTraP2 26.3.1", "known_error": "In our tests on 28 metals, its plasma frequencies missed the measured ones by 13% in the median and were mostly too high, most of all in the magnets Fe and FeSn, at 1.7 and 2.6 times the measured."}, "notes": ["BoltzTraP2 interpolated the bands from 779 irreducible k-points. The sums over the Fermi surface are at 300 K, without spin–orbit coupling. The plasma frequency is Drude's, unscreened. All electrons are taken to have one mean free path λ, which isn't calculated. Correlations that make electrons heavier are left out."], "values": {"plasma_frequency_eV": 2.34, "rms_fermi_velocity_1e5_m_per_s": 9.24, "resistivity_times_mean_free_path_1e-16_ohm_m2": 82.9, "lowest_plasma_frequency_eV": 2.34, "highest_plasma_frequency_eV": 2.34, "resistivity_times_mean_free_path_along_best_axis_1e-16_ohm_m2": 82.7, "resistivity_times_mean_free_path_along_worst_axis_1e-16_ohm_m2": 83.0}, "structure": {"cell": {"a": 14.371, "b": 10.167, "c": 10.181, "beta": 134.89}, "sites": [["In", "2a", 0, -0.0001, 0], ["In", "2a", 0, 0.5, 0], ["In", "2b", 0, 0.4339, 0.5], ["In", "4c", 0, 0.7164, 0.2493], ["In", "4c", 0.0017, 0.2166, 0.7517], ["In", "4c", 0.2165, 0.4681, 0.9667], ["In", "4c", 0.2173, 0.9664, 0.466], ["In", "4c", 0.2491, 0.2161, 0.2163], ["In", "4c", 0.2498, 0.7168, 0.2825], ["Sn", "2b", 0, 0.9321, 0.5], ["O", "4c", 0.0916, 0.0797, 0.486], ["O", "4c", 0.0957, 0.5868, 0.7055], ["O", "4c", 0.0957, 0.8491, 0.207], ["O", "4c", 0.098, 0.3488, 0.9885], ["O", "4c", 0.1271, 0.8645, 0.7758], ["O", "4c", 0.1319, 0.0764, 0.9785], ["O", "4c", 0.1317, 0.3537, 0.4774], ["O", "4c", 0.134, 0.5766, 0.2881], ["O", "4c", 0.1346, 0.8147, 0.5212], ["O", "4c", 0.1392, 0.6223, 0.0209], ["O", "4c", 0.1408, 0.1221, 0.2614], ["O", "4c", 0.1411, 0.3136, 0.7597]], "relaxed_in": "r²SCAN", "starting_structure": "a calculated one from the Alexandria database"}, "ground_state": {"method": "r²SCAN", "program": "dft", "energy_above_hull_meV_per_atom": 5, "magnetic_order": "none"}, "notes_on_the_results": {"notes": ["The plasma frequency is 2.34 eV at 15° from c, 2.34 at 15° from the normal to the bc plane and 2.34 along b, with a root mean square of 2.34.", "The resistivity times λ is 82.7 × 10⁻¹⁶ Ω m² at 2° from a, 82.8 at 2° from the normal to the ab plane and 83.0 along b, with a harmonic mean of 82.9.", "The remaining notes are on the crystal's structure and ground state.", "The ground state's Fermi level lies about 1.7 eV above a gap of about 1.5 eV, with 1 electron between them for every 40 atoms."]}, "run_times": {"this_property": ["r²SCAN single point with band energies, 7 runs (40 atoms, 105 k-points): from 61 s (bands at 55 k-points) to 5.9 min (bands at 779 k-points) on 16 vCPUs (AMD EPYC), summing to 21 min.", "BoltzTraP2, band interpolation and Boltzmann transport, 4 runs (40 atoms, 2 bands): from 3 s (55 irreducible k-points) to 6 s (779 irreducible k-points) on 4 vCPUs (AMD EPYC), summing to 15 s.", "Together these used 5.6 vCPU-hours."]}}